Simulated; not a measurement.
{"formula": "K2Ge3As3", "space_group": "Pnnm", "property": "Bader charges", "method": {"name": "r²SCAN+rVV10, with Bader's analysis of the density", "program": "our DFT code", "known_error": "In our tests on over 100 crystals, our DFT code's and VASP's mean charges of an element differed by 0.01 e in the median, and by about 0.3 e at most, in perchlorates, where our DFT code's match a calculation with all the electrons."}, "notes": ["Sites are numbered by element in the order of the structure's list, and are given only where an element's atoms differ by 0.05 e or more.", "A Bader charge is not an oxidation state: in a salt it's usually smaller, and in an alloy it also counts how the atoms share the space.", "Our own script averages the atoms' charges, and gives any maximum of the density on a bond between two like atoms of a non-metal or metalloid to those atoms.", "The remaining notes are on the crystal's structure and ground state.", "The gap in r²SCAN+rVV10 is typically 20 to 30% too narrow, by our tests."], "structure": {"cell": {"a": 13.961, "b": 16.365, "c": 3.786}, "sites": [["K", "4g", 0.0933, 0.098, 0], ["K", "4g", 0.375, 0.2172, 0], ["Ge", "4g", 0.0796, 0.4686, 0], ["Ge", "4g", 0.2157, 0.8994, 0], ["Ge", "4g", 0.3236, 0.7764, 0], ["As", "4g", 0.0711, 0.3176, 0], ["As", "4g", 0.3268, 0.0179, 0], ["As", "4g", 0.3906, 0.4193, 0]], "relaxed_in": "r²SCAN+rVV10", "starting_structure": "a measured one from the Crystallography Open Database"}, "values": {"mean_charges_e": {"K": 0.78, "Ge": 0.18, "As": -0.71}, "charges_of_unlike_sites_e": {"Ge1": 0.33, "Ge2": 0.29, "Ge3": -0.08, "As1": -0.66, "As2": -0.57, "As3": -0.89}, "mean_basin_volumes_Å3": {"K": 22.6, "Ge": 23.4, "As": 33.6}}, "ground_state": {"method": "r²SCAN+rVV10", "program": "our DFT code", "energy_above_hull_meV_per_atom": 0, "magnetic_order": "none"}, "run_times": {"this_property": ["Our DFT code, r²SCAN+rVV10 single point with Bader charges (32 atoms, 60 k-points): 28 s on 16 vCPUs (AMD EPYC)."]}}